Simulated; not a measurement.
{"formula": "Zr8Co2N", "space_group": "C2/m", "property": "surface energy and work function", "of": {"face": "(0 0 1)", "termination": "Zr, with Zr at 0.98 Å and Co at 1.62 Å beneath it as cut"}, "method": {"name": "r²SCAN on a slab", "program": "dft", "known_error": "In our r²SCAN tests, work functions were 0.2 eV too low on average and up to 0.7 (37 faces of 16 crystals), and five elements' mean surface energies within 21% of measurement; compounds' are untested."}, "notes": ["The surface stress is rough: in our test on one face of a metal, it went from 0.8 to 1.9 N/m with the mesh and the thickness.", "The cut breaks 41.7 Zr–Zr (2.94 to 3.34 Å) bonds per nm², for the two new faces together.", "The slab is bare and stoichiometric. A learned potential (PET-OMat) chose its cut and starting positions, from which r²SCAN relaxed it. A reconstruction may have been missed, and no other thickness was tried."], "structure": {"cell": {"a": 16.032, "b": 3.291, "c": 7.916, "beta": 95.82}, "sites": [["Zr", "4i", 0.0915, 0, 0.5411], ["Zr", "4i", 0.148, 0, 0.9857], ["Zr", "4i", 0.2886, 0, 0.6657], ["Zr", "4i", 0.4852, 0, 0.8077], ["Co", "4i", 0.323, 0, 0.2537], ["N", "2a", 0, 0, 0]], "relaxed_in": "r²SCAN", "starting_structure": "a calculated one from the Alexandria database", "slab": {"atoms": 22, "thickness_A": 15.7, "surface_cell": {"a": 3.29, "b": 8.18, "gamma": 78.4}}}, "values": {"surface_energy_J_per_m2": 1.7, "work_function_eV": 3.04, "tensile_surface_stress_averaged_over_directions_N_per_m": 2.0, "outer_atoms_move_out_from_slab_middle_A": {"Zr": -0.14}}, "ground_state": {"method": "r²SCAN", "program": "dft", "energy_above_hull_meV_per_atom": 30, "magnetic_order": "none"}, "run_times": {"this_property": ["The learned potential PET-OMat, first guess at the structure, which DFT may not use (11 atoms): 7 s on 4 vCPUs (AMD EPYC).", "The learned potential PET-OMat, screening and relaxations of candidate slabs, 3 runs (at most 112 atoms): from 33 s (1 face) to 3.6 min (14 faces) on 16 vCPUs, summing to 4.7 min.", "r²SCAN relaxation in a fixed cell, 3 runs (22 atoms, cell with vacuum): from 33 s (44 k-points, 6 steps) to 70 s (55 k-points, 7 steps) on 16 vCPUs, summing to 2.5 min.", "r²SCAN single point, 6 runs: from 27 s (11 atoms, 1,105 k-points) to 80 s (22 atoms, 119 k-points, cell with vacuum) on 16 vCPUs, summing to 5.0 min.", "Together these used 3.3 vCPU-hours.", "These runs were for 3 cuts of its faces together."]}}